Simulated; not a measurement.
{"formula": "AcAg2BSe4", "space_group": "I222", "property": "refractive index and optical absorption", "method": {"name": "r²SCAN by independent particles, moved to HSE06's gap, without excitons, local fields, phonons or spin–orbit coupling", "program": "dft", "known_error": "In our tests on 54 crystals with direct gaps over 1.2 eV, it missed the refractive index measured below the gap by 3% on average, while Abbe numbers were about a quarter too high, and absorption near the edge was often only half the measured."}, "notes": ["Local fields, which are strong in a molecule or a molecular ion, would lower the index most along its bonds, and can halve the birefringence.", "The onsets share the error of HSE06's gap. In our tests on 80 compounds of Cu or Ag, HSE06 missed the measured gap by 0.35 eV on average, and was usually too narrow.", "Coordinates of k are in the reciprocal axes of the conventional cell.", "The remaining notes are on the crystal's structure and ground state.", "r²SCAN puts Cu's and Ag's filled d levels too high, so such a compound's gap is typically 0.6 to 1.1 eV too narrow, and can close."], "caution": "Some of these results are doubtful; see the notes after them.", "values": {"refractive_index_at_long_wavelengths": 2.78, "electronic_permittivity": 7.72, "refractive_index_at_589_nm": 3.1, "refractive_index_at_589_nm_by_polarisation": {"along a": 3.11, "along b": 3.2, "along c": 2.99}, "birefringence_at_long_wavelengths": 0.152, "birefringence_at_589_nm": 0.214, "abbe_number": null, "onset_of_direct_absorption_at_1_per_μm_eV": 2.25, "onset_above_band_gap_eV": 1.37, "onset_of_direct_absorption_at_10_per_μm_eV": 2.65, "direct_absorption_at_589_nm_per_μm": 0.64, "efficiency_of_an_ideal_solar_cell_0.5_μm_thick_by_direct_absorption_percent": 9.2}, "structure": {"cell": {"a": 6.872, "b": 6.948, "c": 7.723}, "sites": [["Ag", "4i", 0, 0, 0.2033], ["Ac", "2b", 0.5, 0, 0], ["B", "2d", 0, 0.5, 0], ["Se", "8k", 0.1799, 0.3259, 0.1482]], "relaxed_in": "r²SCAN", "starting_structure": "a calculated one from the Alexandria database"}, "ground_state": {"method": "r²SCAN", "program": "dft", "energy_above_hull_meV_per_atom": 21, "magnetic_order": "none"}, "notes_on_the_results": {"notes": ["Every transition is moved up by 0.39 eV, which makes the least direct gap 0.88 eV, as in HSE06. That is also its band gap.", "The transition across r²SCAN's least direct gap, at the zone-boundary point k = (0, 0, 1), is weak: its Kane energy 2|p|²/m is 0.04 eV, as a mean over polarisations (0.00 along a, 0.00 along b and 0.11 along c). The first transition at that point whose mean Kane energy is 1 eV or more lies 2.36 eV higher.", "Direct absorption that is under 1 per μm, but can still matter in a thick piece, begins at the least direct gap of 0.88 eV.", "Some polarisation reaches 1 per μm at 2.07 eV, and at 2.44 eV all of them do, a spread of 0.37 eV. By axis, it is first reached at 2.44 eV along a, 2.07 eV along b and 2.25 eV along c.", "Up to 8 eV, the mean ε₂, smoothed by 0.1 eV, has a peak of 11 at 5.0 eV.", "Light of 589 nm lies above the direct gap, so the index there is the real part of a complex one, which we haven't tested and which can change fast with the wavelength. The mean index rises by 0.4539 from 656 to 486 nm, for an Abbe number of 4.6, which doesn't count, since the crystal absorbs at or near those wavelengths.", "Sunlight (AM1.5G) offers 52.1 mA/cm² above the band gap of 0.88 eV, of which a film 500 nm thick on a mirror, with no reflection at its front, absorbs 17.8. With only the radiative loss of a perfect absorber with that gap, a film's efficiency would be 9.2%."]}, "run_times": {"this_property": ["HSE06 single point, 2 runs (8 atoms, 96 k-points): 15 to 44 s each on 16 vCPUs.", "r²SCAN single point with independent-particle optics, 2 runs (8 atoms, 192 k-points): 54 s (1 k-point for the optics, 23 empty bands) and 33 min (47 empty bands, k·p interpolation between the k-points) on 4 vCPUs (Intel Xeon).", "Together these used 2.5 vCPU-hours."]}}